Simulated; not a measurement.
{"formula": "ZrCr2CP", "space_group": "Cmcm", "property": "electric field gradients and quadrupole couplings", "method": {"name": "r²SCAN", "program": "dft", "known_error": "In our tests on 74 crystals, none a known magnet or with a U, 83 quadrupole couplings lay typically 10% from the measured ones, but small ones can be far off, and in four salts with nearly degenerate d orbitals Fe's Mössbauer splittings were mostly 1.6 to 3 times too large."}, "notes": ["The gradients are for atoms at rest. Vzz is the tensor's principal value of largest size. A coupling is the size of eQVzz/h, for the isotope's tabulated quadrupole moment Q (Stone, IAEA, INDC(NDS)-0833, 2021).", "The remaining notes are on the crystal's structure and ground state.", "r²SCAN puts the magnetic metals Cr, Fe and Co too low in energy beside many of their compounds, so one that has been made can seem unstable, most of all where that element is among its competing phases.", "r²SCAN can give a metal moments that are too large, or that the real one lacks, and can choose the wrong order."], "caution": "Some of these results are doubtful; see the notes after them.", "values": {"sites": {"Zr": {"Vzz_1e21_V_per_m2": 4.1, "asymmetry": 0.05, "isotope": "91Zr", "quadrupole_coupling_size_MHz": 17.4, "highest_NQR_line_MHz": 5.23}, "Cr": {"Vzz_1e21_V_per_m2": -2.64, "asymmetry": 0.54, "isotope": "53Cr", "quadrupole_coupling_size_MHz": 9.58, "highest_NQR_line_MHz": 5.02}, "C": {"Vzz_1e21_V_per_m2": -3.15, "asymmetry": 0.32}, "P": {"Vzz_1e21_V_per_m2": 3.73, "asymmetry": 0.05}}}, "structure": {"cell": {"a": 3.513, "b": 10.516, "c": 6.847}, "sites": [["Zr", "4c", 0, 0.4612, 0.25], ["Cr", "8f", 0, 0.1724, 0.0609], ["C", "4a", 0, 0, 0], ["P", "4c", 0, 0.7398, 0.25]], "relaxed_in": "r²SCAN", "starting_structure": "a calculated one from the Alexandria database"}, "ground_state": {"method": "r²SCAN", "program": "dft", "energy_above_hull_meV_per_atom": 43, "magnetic_order": "ferrimagnetic"}, "notes_on_the_results": {"notes": ["By Löwdin's projections, Cr's d orbitals hold 5.24 electrons, and dxy + dx²−y² − (dxz + dyz)/2 − dz² is +0.06, with z along the axis of Vzz. These counts move charge from anions to cations, so they compare only between sites with like neighbours, and to about 0.03 electron. A positive imbalance makes Vzz more positive, but uneven p orbitals, which aren't counted, often outweigh it.", "At Zr, C and P, a coarser mesh of k-points may change the gradient by up to a quarter, or by 0.04 × 10²¹ V/m² where it is small.", "The gradients are those of the magnetic state, whose order, uneven filling of the orbitals or slight distortion can give a site a gradient or an asymmetry that the structure's symmetry forbids. Where it makes a site's atoms differ, the largest is given. Vzz runs from −2.64 to −2.53 at Cr and from −3.15 to −2.60 at C. An NQR line leaves out the hyperfine field of that order, which would split it.", "The remaining notes are on the crystal's structure and ground state.", "In its magnetic order, a distortion strains the crystal by up to 0.2% and shifts atoms by up to 0.05 Å, which is averaged out in the structure that is given."]}, "run_times": {"this_property": ["r²SCAN single point with electric field gradients, 2 runs (10 atoms, spin-polarised): 3.4 min (1,470 k-points) and 6.0 min (3,072 k-points) on 16 vCPUs (AMD EPYC).", "r²SCAN single point (10 atoms, 800 k-points, spin-polarised): 2.3 min on 16 vCPUs (AMD EPYC).", "Together these used 3.1 vCPU-hours."]}}